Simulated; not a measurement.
{"formula": "CsH2PO4", "space_group": "P2_1", "property": "electronic permittivity and Born charges", "method": {"name": "HSE06 perturbation theory, with the ions held, on the structure from r²SCAN", "program": "dft", "known_error": "In our tests of HSE06 on 19 crystals without moments, the electronic permittivity was typically 2% from the measured one, and at worst 35% too low, but no tested crystal was molecular or hydrogen-bonded."}, "notes": ["The indices and the reflectance, at normal incidence, hold well below the gap and above the vibrations, and the polarisability is by Clausius and Mossotti's relation. A single permittivity is a mean over directions, and the single index and the reflectance follow from the mean electronic permittivity. The principal indices are listed lowest first, and the birefringence is their spread.", "Tensors have x along a and y in the plane of a and b, and a Born tensor is that of the atom at its site's listed position, with a row for each direction of the field. An element's sites are numbered in the structure's order.", "The structure's stability wasn't tested in HSE06.", "The remaining notes are on the crystal's structure and ground state.", "The gap in r²SCAN is typically 20 to 30% too narrow, by our tests."], "structure": {"cell": {"a": 4.917, "b": 6.312, "c": 7.988, "beta": 108.83}, "sites": [["Cs", "2a", 0.0235, 0, 0.2648], ["H", "2a", 0.1771, 0.4931, 0.3542], ["H", "2a", 0.5146, 0.2337, -0.0284], ["P", "2a", 0.4719, 0.9871, 0.7622], ["O", "2a", 0.1515, 0.9944, 0.6761], ["O", "2a", 0.3923, 0.4956, 0.392], ["O", "2a", 0.4135, 0.2964, 0.1211], ["O", "2a", 0.413, 0.6988, 0.1323]], "relaxed_in": "r²SCAN", "starting_structure": "a measured one, of the deuterated compound, from the Crystallography Open Database"}, "values": {"electronic_permittivity": 2.27, "refractive_index": 1.51, "principal_refractive_indices": [1.496, 1.503, 1.521], "birefringence": 0.025, "reflectance_below_the_gap": 0.041, "electronic_polarisability_Å3_per_formula_unit": 8.33, "electronic_permittivity_tensor": [[2.31, 0, 0], [0, 2.24, 0], [0, 0, 2.26]], "born_charges_e": [{"site": "Cs", "mean": 1.32, "tensor": [[1.28, 0, 0.03], [0, 1.35, 0], [0.03, 0.01, 1.34]]}, {"site": "H1", "mean": 0.82, "tensor": [[1.76, 0.01, 0.24], [0, 0.4, 0], [0.08, 0, 0.3]]}, {"site": "H2", "mean": 0.87, "tensor": [[0.67, -0.28, -0.49], [-0.54, 0.57, 0.66], [-0.69, 0.39, 1.37]]}, {"site": "P", "mean": 3.27, "tensor": [[3.3, -0.01, -0.04], [-0.01, 3.37, -0.07], [0.33, -0.05, 3.14]]}, {"site": "O1", "mean": -1.64, "tensor": [[-2.39, 0.04, -0.51], [0, -1.19, 0.02], [-0.49, 0.03, -1.35]]}, {"site": "O2", "mean": -1.47, "tensor": [[-2.18, 0.03, 0.41], [0.01, -0.9, -0.04], [0.36, -0.06, -1.33]]}, {"site": "O3", "mean": -1.63, "tensor": [[-1.29, 0.01, 0.16], [0.04, -1.81, -0.67], [0.15, -0.55, -1.78]]}, {"site": "O4", "mean": -1.54, "tensor": [[-1.15, -0.03, 0.2], [-0.11, -1.79, 0.73], [0.23, 0.61, -1.69]]}]}, "measured": ["Measured on CsH2PO4 (P21/m): refractive index 1.524 (at 589 nm, greatest principal value, optical microscopy).", "Measured on CsH2PO4 (P21/m): refractive index 1.508 (at 589 nm, least principal value, optical microscopy)."], "ground_state": {"method": "r²SCAN", "program": "dft", "energy_above_hull_meV_per_atom": 0, "magnetic_order": "none"}, "run_times": {"this_property": ["HSE06 single point (16 atoms, 12 k-points): 9 s on 16 vCPUs (AMD EPYC).", "HSE06 DFPT permittivity and Born charges with their ground state (16 atoms, 12 k-points, further k-points of its own for the field's response): 25 s on 16 vCPUs (AMD EPYC).", "Together these used 9.1 vCPU-minutes."]}}